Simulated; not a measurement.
{"formula": "C14H10N2O2", "space_group": "P-1", "property": "electric field gradients and quadrupole couplings", "method": {"name": "r²SCAN+rVV10", "program": "dft", "known_error": "In our tests on 74 crystals, 83 quadrupole couplings of various elements lay typically 10% from the measured ones, and within 25% four times in five, though small ones can be far off."}, "notes": ["The gradients are for atoms at rest. Vzz is the tensor's principal value of largest size. A coupling is the size of eQVzz/h, for the isotope's tabulated quadrupole moment Q (Stone, IAEA, INDC(NDS)-0833, 2021). A site's number counts its element's sites in the structure's order.", "Our tests had no ²H, and no ¹⁴N in a molecule. Where water or a CH₃, NH₃ or NH₄ group turns, a measured coupling is an average, and can be far smaller.", "The remaining notes are on the crystal's structure and ground state.", "In a crystal of molecules, the gap in r²SCAN+rVV10 was typically 35 to 45% narrower than by G₀W₀ in our tests."], "caution": "Some of these results are doubtful; see the notes after them.", "structure": {"cell": {"a": 5.286, "b": 7.675, "c": 13.683, "alpha": 90.11, "beta": 83.82, "gamma": 71.06}, "sites": [["C", "2i", 0.0719, 0.2248, 0.2322], ["C", "2i", 0.0729, 0.3247, 0.147], ["C", "2i", 0.0695, 0.9077, 0.7632], ["C", "2i", 0.2024, 0.2606, 0.3098], ["C", "2i", 0.1822, 0.8315, 0.9333], ["C", "2i", 0.1951, 0.4602, 0.1388], ["C", "2i", 0.1899, 0.9361, 0.8453], ["C", "2i", 0.2302, 0.1129, 0.6795], ["C", "2i", 0.3241, 0.3949, 0.3026], ["C", "2i", 0.2666, 0.1981, 0.5856], ["C", "2i", 0.3193, 0.4957, 0.2173], ["C", "2i", 0.2946, 0.3879, 0.5856], ["C", "2i", 0.3225, 0.0671, 0.838], ["C", "2i", 0.4637, 0.7738, 0.4447], ["H", "2i", 0.2024, 0.1807, 0.3749], ["H", "2i", 0.1901, 0.5365, 0.0722], ["H", "2i", 0.1653, 0.1602, 0.5286], ["H", "2i", 0.2012, 0.4794, 0.53], ["H", "2i", 0.2754, 0.4508, 0.6579], ["H", "2i", 0.315, 0.821, 0.3935], ["H", "2i", 0.3872, 0.7993, 0.5219], ["H", "2i", 0.4215, 0.4235, 0.3634], ["H", "2i", 0.4127, 0.6028, 0.2123], ["H", "2i", 0.4149, 0.0982, 0.9001], ["O", "2i", 0.0488, 0.7047, 0.9322], ["O", "2i", 0.2838, 0.8443, 0.0069], ["N", "2i", 0.0901, 0.9963, 0.6802], ["N", "2i", 0.3432, 0.1556, 0.7561]], "relaxed_in": "r²SCAN+rVV10", "starting_structure": "a measured one from the Crystallography Open Database"}, "values": {"sites": {"C1": {"Vzz_1e21_V_per_m2": 1.83, "asymmetry": 0.32}, "C2": {"Vzz_1e21_V_per_m2": -3.92, "asymmetry": 0.39}, "C3": {"Vzz_1e21_V_per_m2": 3.65, "asymmetry": 0.37}, "C4": {"Vzz_1e21_V_per_m2": 2.98, "asymmetry": 0.25}, "C5": {"Vzz_1e21_V_per_m2": -3.66, "asymmetry": 0.46}, "C6": {"Vzz_1e21_V_per_m2": 2.66, "asymmetry": 0.33}, "C7": {"Vzz_1e21_V_per_m2": 1.51, "asymmetry": 0.95}, "C8": {"Vzz_1e21_V_per_m2": 3.56, "asymmetry": 0.56}, "C9": {"Vzz_1e21_V_per_m2": 2.77, "asymmetry": 0.08}, "C10": {"Vzz_1e21_V_per_m2": 1.73, "asymmetry": 0.44}, "C11": {"Vzz_1e21_V_per_m2": 3.5, "asymmetry": 0.06}, "C12": {"Vzz_1e21_V_per_m2": 1.92, "asymmetry": 0.14}, "C13": {"Vzz_1e21_V_per_m2": 4.39, "asymmetry": 0.45}, "C14": {"Vzz_1e21_V_per_m2": 2.06, "asymmetry": 0.33}, "H1": {"Vzz_1e21_V_per_m2": 2.9, "asymmetry": 0.04, "isotope": "2H", "quadrupole_coupling_size_MHz": 0.2, "highest_NQR_line_MHz": 0.153}, "H2": {"Vzz_1e21_V_per_m2": 2.82, "asymmetry": 0.06, "isotope": "2H", "quadrupole_coupling_size_MHz": 0.195, "highest_NQR_line_MHz": 0.149}, "H3": {"Vzz_1e21_V_per_m2": 2.91, "asymmetry": 0.09, "isotope": "2H", "quadrupole_coupling_size_MHz": 0.201, "highest_NQR_line_MHz": 0.155}, "H4": {"Vzz_1e21_V_per_m2": 2.92, "asymmetry": 0.06, "isotope": "2H", "quadrupole_coupling_size_MHz": 0.202, "highest_NQR_line_MHz": 0.154}, "H5": {"Vzz_1e21_V_per_m2": 2.91, "asymmetry": 0.04, "isotope": "2H", "quadrupole_coupling_size_MHz": 0.201, "highest_NQR_line_MHz": 0.153}, "H6": {"Vzz_1e21_V_per_m2": 2.8, "asymmetry": 0.05, "isotope": "2H", "quadrupole_coupling_size_MHz": 0.194, "highest_NQR_line_MHz": 0.148}, "H7": {"Vzz_1e21_V_per_m2": 2.86, "asymmetry": 0.06, "isotope": "2H", "quadrupole_coupling_size_MHz": 0.198, "highest_NQR_line_MHz": 0.151}, "H8": {"Vzz_1e21_V_per_m2": 2.9, "asymmetry": 0.07, "isotope": "2H", "quadrupole_coupling_size_MHz": 0.2, "highest_NQR_line_MHz": 0.154}, "H9": {"Vzz_1e21_V_per_m2": 2.72, "asymmetry": 0.05, "isotope": "2H", "quadrupole_coupling_size_MHz": 0.188, "highest_NQR_line_MHz": 0.143}, "H10": {"Vzz_1e21_V_per_m2": 2.63, "asymmetry": 0.04, "isotope": "2H", "quadrupole_coupling_size_MHz": 0.182, "highest_NQR_line_MHz": 0.138}, "O1": {"Vzz_1e21_V_per_m2": 15.4, "asymmetry": 0.15, "isotope": "17O", "quadrupole_coupling_size_MHz": 9.53, "highest_NQR_line_MHz": 2.85}, "O2": {"Vzz_1e21_V_per_m2": -14.1, "asymmetry": 0.1, "isotope": "17O", "quadrupole_coupling_size_MHz": 8.75, "highest_NQR_line_MHz": 2.62}, "N1": {"Vzz_1e21_V_per_m2": -8.79, "asymmetry": 0.1, "Vzz_axis": "at 58° to its shortest bond (to C)", "isotope": "14N", "quadrupole_coupling_size_MHz": 4.34, "highest_NQR_line_MHz": 3.36}, "N2": {"Vzz_1e21_V_per_m2": -9.14, "asymmetry": 0.17, "Vzz_axis": "at 57° to its shortest bond (to C)", "isotope": "14N", "quadrupole_coupling_size_MHz": 4.52, "highest_NQR_line_MHz": 3.58}}}, "ground_state": {"method": "r²SCAN+rVV10", "program": "dft", "energy_above_hull_meV_per_atom": 241, "magnetic_order": "none"}, "notes_on_the_results": {"notes": ["By Löwdin's projections, N1's p orbital along the axis of Vzz holds 1.60 electrons, and the two across it 1.16 each on average; N2's p orbital along the axis of Vzz holds 1.61 electrons, and the two across it 1.15 each on average. These counts move charge from anions to cations, so they compare only between sites with like neighbours, and to about 0.03 electron. In our tests such counts followed large changes of a gradient, but not always those of about 10%.", "Where the asymmetry is near 1, Vzz's sign and axis say little.", "The remaining notes are on the crystal's structure and ground state.", "Its volume ends 7% smaller than in the measured structure from which it began. The calculation leaves out thermal and zero-point expansion."]}, "run_times": {"this_property": ["r²SCAN+rVV10 single point with electric field gradients (56 atoms, 84 k-points): 43 s on 16 vCPUs (Intel Xeon).", "r²SCAN+rVV10 single point (56 atoms, 84 k-points): 44 s on 16 vCPUs (Intel Xeon).", "Together these used 23 vCPU-minutes."]}}